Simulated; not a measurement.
{"formula": "MnHfN2", "space_group": "I4_1/amd", "property": "electric field gradients and quadrupole couplings", "method": {"name": "r²SCAN", "program": "dft", "known_error": "In our tests on 74 crystals, none a known magnet or with a U, 83 quadrupole couplings lay typically 10% from the measured ones, but small ones can be far off, and in four salts with nearly degenerate d orbitals Fe's Mössbauer splittings were mostly 1.6 to 3 times too large."}, "notes": ["The gradients are for atoms at rest. Vzz is the tensor's principal value of largest size. A coupling is the size of eQVzz/h, for the isotope's tabulated quadrupole moment Q (Stone, IAEA, INDC(NDS)-0833, 2021).", "Spin–orbit coupling is left out, which can move the gradients at and beside Hf. In our tests it moved some heavy elements' by next to nothing, and Bi's in Bi₂Se₃ by over half.", "The gradients are those of the magnetic state, whose order, uneven filling of the orbitals or slight distortion can give a site a gradient or an asymmetry that the structure's symmetry forbids. Where it makes a site's atoms differ, the largest is given. An NQR line leaves out the hyperfine field of that order, which would split it.", "The remaining notes are on the crystal's structure and ground state.", "r²SCAN can give a metal moments that are too large, or that the real one lacks, and can choose the wrong order."], "caution": "Some of these results are doubtful; see the notes after them.", "structure": {"origin_choice": 2, "cell": {"a": 4.38, "c": 9.415}, "sites": [["Mn", "4a", 0, 0.75, 0.125], ["Hf", "4b", 0, 0.25, 0.375], ["N", "8e", 0, 0.25, 0.1388]], "relaxed_in": "r²SCAN", "starting_structure": "a calculated one from the Alexandria database"}, "values": {"sites": {"Mn": {"Vzz_1e21_V_per_m2": 4.27, "asymmetry": 0.0, "Vzz_axis": "along c", "isotope": "55Mn", "quadrupole_coupling_size_MHz": 34.0, "highest_NQR_line_MHz": 10.2}, "Hf": {"Vzz_1e21_V_per_m2": 6.17, "asymmetry": 0.0, "isotope": "177Hf", "quadrupole_coupling_size_MHz": 502, "highest_NQR_line_MHz": 108}, "N": {"Vzz_1e21_V_per_m2": 2.73, "asymmetry": 0.8, "isotope": "14N", "quadrupole_coupling_size_MHz": 1.35, "highest_NQR_line_MHz": 1.28}}}, "ground_state": {"method": "r²SCAN", "program": "dft", "energy_above_hull_meV_per_atom": 6, "magnetic_order": "ferromagnetic"}, "notes_on_the_results": {"notes": ["By Löwdin's projections, Mn's d orbitals hold 5.37 electrons, and dxy + dx²−y² − (dxz + dyz)/2 − dz² is −0.04, with z along the axis of Vzz. These counts move charge from anions to cations, so they compare only between sites with like neighbours, and to about 0.03 electron. A positive imbalance makes Vzz more positive, but uneven p orbitals, which aren't counted, often outweigh it.", "At Hf and N, a coarser mesh of k-points may change the gradient by up to a quarter, or by 0.04 × 10²¹ V/m² where it is small.", "Where the asymmetry is near 1, Vzz's sign and axis say little.", "The remaining notes are on the crystal's structure and ground state.", "The gap depends on the magnetic order: on the k-points of the final runs in r²SCAN, an order with opposed spins at +13.7 meV per Mn has a gap of about 0.5 eV, where the given order has none."]}, "run_times": {"this_property": ["r²SCAN single point with electric field gradients, 2 runs (8 atoms, spin-polarised): 24 s (2,025 k-points) and 52 s (4,500 k-points) on 16 vCPUs (AMD EPYC).", "r²SCAN single point (8 atoms, 1,024 k-points, spin-polarised): 50 s on 4 vCPUs (AMD EPYC).", "Together these used 24 vCPU-minutes."]}}